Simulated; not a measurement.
{"formula": "Zr5Pb3As", "space_group": "P6_3/mcm", "property": "optical response and colour of a metal", "method": {"name": "r²SCAN", "program": "dft", "known_error": "In our tests on 21 metals, its reflectance near 633 nm missed the measured one by 4 percentage points in the median, but by 19 to 28 in copper, TiN and AuAl₂, and in an earlier test by 38 in VN."}, "notes": ["The spectrum is that of independent particles, without local fields or spin–orbit coupling. The free electrons' damping isn't calculated, but taken as 0.1 eV. The transitions between bands are smeared by 0.1 eV, and their lifetimes, which would smooth peaks and dips, are left out.", "A reflectance is a flat surface's at normal incidence, and the colour is that of its mirror reflection in daylight. They and ε are means over polarisations. The film is free-standing and has that mean ε, and the sunlight is AM1.5G. The sphere is far smaller than the wavelength, and a value for a range is a mean over photon energy. The dip is the lowest clear local minimum from 390 to 750 nm, and its place is only rough.", "The lowest plasmon is taken as the first energy at which ε₁ rises through zero with an ε₂ under 2, or under 5 if that zero is sharp. The strongest peak of energy loss can lie far higher. Over 8 eV ε₁ often grazes zero, so the plasmon can be many eV wide, and another zero could have counted. Its energy hasn't been tested against measurement."], "values": {"unscreened_plasma_energy_of_free_electrons_eV": 2.76, "least_unscreened_plasma_energy_over_polarisations_eV": 2.41, "polarisation_of_plasmon_and_onset": "along c", "lowest_plasmon_eV": 16.22, "interband_onset_eV": null, "reflectance_percent": {"450 nm": 44, "550 nm": 47, "633 nm": 52, "650 nm": 53}, "permittivity_at_633_nm": {"ε1": 3.7, "ε2": 21}, "dip_in_reflectance": {"wavelength_nm": 390, "reflectance_percent": 44}, "interband_ε2": {"0.5 eV": 31, "0.75 eV": 32, "1 eV": 30, "1.25 eV": 22, "1.5 eV": 23, "2 eV": 20, "3 eV": 15, "5 eV": 12}, "colour_CIELAB": {"L*": 75, "a*": 3, "b*": 4, "C*": 5}, "sunlight_absorbed_by_an_opaque_piece_percent": 48, "daylight_through_a_10_nm_film_percent": 26, "width_of_hyperbolic_range_eV": 0.0, "absorption_of_a_small_sphere_in_water_um2_per_um3": {"400 to 700 nm": 13, "700 to 1350 nm": 4.7}, "mean_interband_ε2_from_800_to_2500_nm": 27}, "structure": {"cell": {"a": 8.752, "c": 6.037}, "sites": [["Zr", "4d", "1/3", "2/3", 0], ["Zr", "6g", 0.2574, 0, 0.25], ["Pb", "6g", 0.6044, 0, 0.25], ["As", "2b", 0, 0, 0]], "relaxed_in": "r²SCAN", "starting_structure": "a calculated one from the Open Quantum Materials Database"}, "ground_state": {"method": "r²SCAN", "program": "dft", "energy_above_hull_meV_per_atom": 0, "magnetic_order": "none"}, "notes_on_the_results": {"notes": ["The free electrons' plasma energy is 2.76 eV (2.4 across c and 3.4 along c). The plasmon is given for light polarised along c, where the crystal conducts best. That polarisation's ε₁ first rises through zero at 0.69 eV, but with an ε₂ of 36 that is too damped to count as a plasmon. The lowest zero that is sharp, or has little loss, is the plasmon at 16.22 eV.", "For light polarised along c, the ε₂ of the transitions between bands is already over 1 at 0.3 eV, the lowest energy that is looked at, so no onset is given. A clear window, in which it stays under 1 just above the plasmon, is looked for only where the plasmon lies under 5 eV.", "At 633 nm, by axis, ε is 6.5 + 21i across c and −2.0 + 21i along c. Depending on the polarisation, it reflects 50% across c and 56% along c, a contrast of 6 points.", "The absorption of a small sphere of it in water has no strong, clear peak between 0.5 and 5 eV, but rises to 43 μm² per μm³ by 5 eV. The sphere's plasmon needs ε₁ near −3.5 and a small ε₂.", "From 3.80 eV to 4.35 eV, ε₁ is negative for one polarisation and positive for another, and that is the widest of several such stretches. But to count as hyperbolic it has to be larger in size than ε₂ in both, and no such range is 0.05 eV wide. Within that stretch it comes nearest at 4.19 eV, where ε is 1.3 + 17i across c and −1.2 + 15i along c."]}, "run_times": {"this_property": ["r²SCAN single point with independent-particle optics (18 atoms, 175 k-points, 281 bands, k·p interpolation between the k-points): 3.1 min on 4 vCPUs (AMD EPYC)."]}}